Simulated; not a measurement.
{"formula": "BaAl(BO3)F2", "space_group": "P-62c", "property": "lattice thermal conductivity", "of": {"temperature_K": 600}, "method": {"name": "the phonons' Boltzmann equation with three-phonon, four-phonon and isotope scattering, and wave-like tunnelling between branches, on forces from r²SCAN", "program": "The DFT code, phono3py 4.13 and FourPhonon 1.3, with our own scripts for the force constants", "known_error": "In our test of r²SCAN near 300 K on 7 crystals with such strongly damped phonons, it was typically a factor of 1.4 from the measured value, and mostly too low."}, "notes": ["The conductivity is a mean over directions, for the perfect lattice as it is at 0 K, whether or not that survives to this temperature.", "The force constants were fitted to the forces in 84 randomly displaced supercells, with Born charges found by perturbation theory with r²SCAN.", "The strongest bonds set the cubic forces' share, which says little of a loosely held atom.", "The carriers' medians are weighted by the heat that each mode carries, and that of the free path needn't be the product of the other two. These medians follow whichever modes still carry the heat, so more scattering can raise them.", "Branches are counted from the lowest at each wavevector.", "The phonons' mesh has 405 wavevectors, and a listed mode's share of the heat is that of all its equivalent wavevectors together. The modes nearest Γ also stand for the longer waves that the mesh misses, so their shares, and those of the lowest frequencies, depend on the mesh. The four-phonon rates are sampled at random, so the lifetime and share of a mode that is scattered mostly that way can be far off.", "Tunnelling between branches is in the conductivity, and is left out of the shares of the heat and of the medians.", "The grains' walls are taken to scatter every phonon. The values by axis within one grain have the bulk crystal's tunnelling.", "Wavevectors q are in the reciprocal axes of the conventional cell.", "The remaining notes are on the crystal's structure and ground state.", "The gap in r²SCAN is typically 20 to 30% too narrow, by our tests."], "caution": "Some of these results are doubtful; see the notes after them.", "structure": {"cell": {"a": 4.887, "c": 9.372}, "sites": [["Ba", "2a", 0, 0, 0], ["Al", "2c", "1/3", "2/3", 0.25], ["B", "2d", "2/3", "1/3", 0.25], ["O", "6h", 0.3829, 0.0555, 0.25], ["F", "4f", "1/3", "2/3", 0.0538]], "relaxed_in": "r²SCAN", "starting_structure": "a calculated one from the Materials Project"}, "values": {"conductivity_W_per_m_K": 1.7, "conductivity_by_axis_W_per_m_K": {"a": 1.9, "b": 1.9, "c": 1.5}, "isotopically_pure_conductivity_W_per_m_K": 1.8, "conductivity_in_100_nm_grains_W_per_m_K": 1.6, "conductivity_by_axis_within_one_100_nm_grain_W_per_m_K": {"a": 1.7, "b": 1.7, "c": 1.2}, "frequency_below_which_heat_is_carried_in_100_nm_grains_cm-1": {"50%": 78, "90%": 464}, "percent_of_heat_by_the_lowest_three_branches_in_100_nm_grains": 48, "lattice_thermal_diffusivity_mm2_per_s": 0.58, "isochoric_heat_capacity_MJ_per_m3_K": 3.0, "heat_carriers": {"median_free_path_nm": 6.4, "median_speed_km_per_s": 2.6, "median_lifetime_ps": 2.6, "percent_of_heat_capacity_that_carries_half_the_heat": 1.1}, "frequency_below_which_heat_is_carried_cm-1": {"50%": 67, "90%": 455}, "percent_of_heat_by_frequency_cm-1": {"0 to 100": 69, "100 to 200": 6, "200 to 300": 3, "300 to 400": 9, "400 to 500": 6, "500 to 600": 2, "over 600": 4}, "percent_of_heat_by_branch": {"1": 18, "2": 19, "3": 17, "4": 3, "5": 11, "6": 5, "7 to 48": 27}, "modes_that_carry_the_most_heat": [{"branch": 3, "at": "q = (1/9, 0, 1/5)", "equivalent_wavevectors": 12, "frequency_cm-1": 59, "speed_km_per_s": 4.8, "lifetime_ps": 3.2, "percent_of_heat": 5.3}, {"branch": 3, "at": "q = (1/9, 0, 0)", "equivalent_wavevectors": 6, "frequency_cm-1": 50, "speed_km_per_s": 5.2, "lifetime_ps": 3.9, "percent_of_heat": 4.8}, {"branch": 2, "at": "q = (1/9, 0, 1/5)", "equivalent_wavevectors": 12, "frequency_cm-1": 34, "speed_km_per_s": 2.9, "lifetime_ps": 6.7, "percent_of_heat": 4.2}, {"branch": 1, "at": "q = (1/9, 0, 0)", "equivalent_wavevectors": 6, "frequency_cm-1": 27, "speed_km_per_s": 3.0, "lifetime_ps": 10, "percent_of_heat": 4.1}, {"branch": 2, "at": "q = (1/9, 0, 0)", "equivalent_wavevectors": 6, "frequency_cm-1": 27, "speed_km_per_s": 3.0, "lifetime_ps": 10, "percent_of_heat": 4.1}, {"branch": 1, "at": "q = (1/9, 0, 1/5)", "equivalent_wavevectors": 12, "frequency_cm-1": 33, "speed_km_per_s": 2.6, "lifetime_ps": 7.8, "percent_of_heat": 4.0}, {"branch": 3, "at": "q = (0, 0, 1/5)", "equivalent_wavevectors": 2, "frequency_cm-1": 33, "speed_km_per_s": 4.5, "lifetime_ps": 15, "percent_of_heat": 3.9}, {"branch": 5, "at": "q = (1/9, 0, 2/5)", "equivalent_wavevectors": 12, "frequency_cm-1": 78, "speed_km_per_s": 3.9, "lifetime_ps": 3.0, "percent_of_heat": 2.6}], "heat_capacity_weighted_anharmonic_linewidth_percent_of_frequency": 5.4, "that_linewidth_without_four_phonon_scattering_percent": 3.0, "cubic_forces_at_classical_thermal_displacements_percent_of_harmonic": 20, "four_phonon_percent_of_heat_carrying_phonons_scattering": 18, "tunnelling_percent_of_conductivity": 22}, "ground_state": {"method": "r²SCAN", "program": "dft", "energy_above_hull_meV_per_atom": 0, "magnetic_order": "none"}, "notes_on_the_results": {"notes": ["The conductivity would be 24% higher without four-phonon scattering, and unchanged in the relaxation-time approximation.", "Our own correction for the longest sound waves, which phono3py's mesh samples poorly, gives 11% of the conductivity.", "Tunnelling isn't calculated again for the mean values without four-phonon scattering, with one isotope of each element and in grains, but is held at 0.38 W/(m K).", "By the fitted force constants, the lowest optical mode at Γ is 80 cm⁻¹, moving the atoms mostly perpendicular to c, with 96% of its kinetic energy on Ba; and the lowest mode of the waves that double the cell, at A, is 53 cm⁻¹, moving the atoms mostly perpendicular to c, with 64% of its kinetic energy on Ba, 14% on O and 12% on F.", "At 600 K its phonons are strongly damped. Heat then also shifts their frequencies, which is left out, and can change the value by a third or more.", "A separate calculation of its harmonic spectrum, by frozen waves, found no imaginary mode at its own wavevectors."]}, "run_times": {"this_property": ["Drawing of randomly displaced supercells: 2 s on 4 vCPUs (Intel Xeon).", "r²SCAN single point, 72 runs: from 8 s (80 atoms, 4 k-points) to 17 s (80 atoms, 2×2×2 k-mesh) on 16 vCPUs (AMD EPYC), summing to 14 min.", "r²SCAN single point, 16 runs (48 atoms): from 14 s (6 k-points) to 22 s (2×2×2 k-mesh) on 4 vCPUs (AMD EPYC), summing to 4.8 min.", "r²SCAN DFPT permittivity and Born charges with their ground state (16 atoms, 75 k-points, further k-points of its own for the field's response): 10 s on 16 vCPUs (AMD EPYC).", "phono3py and FourPhonon, phonon Boltzmann transport with three-phonon scattering and randomly sampled four-phonon processes, after a fit of force constants to given forces (16 atoms, 405 three-phonon q-points): 2.1 min on 16 vCPUs (Intel Xeon).", "Together these used 4.6 vCPU-hours."]}}